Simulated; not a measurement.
{"formula": "FePO4·2H2O", "space_group": "P2_1/c", "property": "altermagnetism and spin splitting", "method": {"name": "r²SCAN+U (U = 2.5 eV on Fe)", "program": "dft", "known_error": "Its classing of a given order agreed with a second analysis for all 137 antiferromagnets in our tests, and r²SCAN overstated the largest splitting by 40% in the one metal that we set against photoemission (Yang et al., arXiv:2405.12575)."}, "notes": ["These values belong to the calculated collinear order, which may well not be the real one, and another order would have others.", "The remaining notes are on the crystal's structure and ground state.", "In our tests on oxides, the gap in r²SCAN with a U missed measured ones by 0.5 eV on average, and was about as often too wide as too narrow.", "r²SCAN+U can choose the wrong magnetic order, or give one to a crystal that really has none."], "caution": "Some of these results are doubtful; see the notes after them.", "values": {"is_altermagnet": true, "largest_spin_moment_within_a_sphere_μB": 4.06, "wave_type": "d", "mean_splitting_in_the_top_1_eV_of_filled_states_eV": 0.016, "mean_splitting_in_the_bottom_1_eV_of_empty_states_eV": 0.002, "largest_splitting_in_those_filled_states_eV": 0.097, "is_clearly_below_other_sorts_of_order": false, "best_other_order_less_best_altermagnet_meV_per_magnetic_atom": 0.2}, "structure": {"cell": {"a": 5.26, "b": 10.019, "c": 9.917, "beta": 119.45}, "sites": [["Fe", "4e", 0.1245, 0.1749, 0.2097], ["H", "4e", 0.0898, 0.0372, 0.7471], ["H", "4e", 0.3483, 0.1567, 0.519], ["H", "4e", 0.3618, 0.5582, 0.2958], ["H", "4e", 0.4072, 0.6846, 0.0239], ["P", "4e", 0.2625, 0.6432, 0.673], ["O", "4e", 0.0591, 0.6721, 0.7402], ["O", "4e", 0.1438, 0.7081, 0.5124], ["O", "4e", 0.1488, 0.5575, 0.2506], ["O", "4e", 0.2869, 0.0093, 0.1632], ["O", "4e", 0.4036, 0.1398, 0.4399], ["O", "4e", 0.4342, 0.2038, 0.7181]], "relaxed_in": "r²SCAN+U (U = 2.5 eV on Fe)", "starting_structure": "a measured one from the Crystallography Open Database"}, "ground_state": {"method": "r²SCAN+U", "program": "dft", "energy_above_hull_meV_per_atom": 0, "magnetic_order": "antiferromagnetic"}, "notes_on_the_results": {"notes": ["In the calculated order, spins are parallel out to 5.09 Å, and opposed in all of the Fe–Fe pairs at 5.18 Å and in none at 5.26 Å. The real crystal's pattern can be another.", "It is an altermagnet, of d-wave type. No translation or inversion takes one spin's atoms to the other's, but a twofold screw rotation does. So the two spins' bands are split, with a sign that changes across two surfaces through Γ. Of the orders that were searched, the best that isn't an altermagnet lies within 0.5 meV per Fe of it, which is too close to rank. That compares the best order of each sort on the structure and k-points of the search's rougher runs, and so leaves out what each gains by relaxing. An order that alternates from cell to cell is no altermagnet. For each of the 7 distinct ways to double the cell, the one that is most like this order was also run, with no atom moved from this order's own relaxed structure. The lowest of those, which alternates across the (001) planes, lies 0.7 meV per Fe higher. The energy that is given for the best other order counts the lowest of the doubled cells too.", "The splittings leave out spin–orbit coupling, and are between each band and the same band of the other spin at its k-point. A mean splitting is over a mesh of 251 k-points that is skewed to keep off the planes where symmetry allows no splitting. The largest splitting found in the top 1 eV of the filled states is 0.097 eV, between −0.93 and −0.83 eV from the valence top, at a point near k = (0.27, 0.24, −0.05). Bands are paired in order of energy, which understates a splitting where they cross. Here k is in the reciprocal axes of the conventional cell.", "The remaining notes are on the crystal's structure and ground state.", "The crystal's relaxation moved far from the starting structure."]}, "run_times": {"this_property": ["r²SCAN+U single point with band energies (48 atoms, 84 k-points, bands at 125 k-points, spin-polarised): 1.7 min on 16 vCPUs (AMD EPYC).", "r²SCAN+U single point, 8 runs (spin-polarised): from 34 s (48 atoms, 48 k-points) to 1.7 min (96 atoms, 24 k-points) on 16 vCPUs (AMD EPYC), summing to 9.9 min.", "Together these used 3.1 vCPU-hours."]}}